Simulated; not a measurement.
{"formula": "Rb2PbSnBr6", "space_group": "P2_1/c", "property": "spin–orbit splittings at the band edges", "method": {"name": "r²SCAN with spin–orbit coupling", "program": "dft", "known_error": "In our tests on 11 semiconductors with no atom heavier than tellurium, r²SCAN's split-off energies were typically 5% under the measured ones (in Carrier and Wei, arXiv:cond-mat/0403409), while its gaps are usually too narrow, and its spin splittings have had only one test against measurement (Sakano et al., arXiv:1205.3005)."}, "notes": ["The bands, and so the gap, were made self-consistent with spin–orbit coupling, with no atom moved.", "The crystal has an inversion, which with time reversal keeps every level twofold, so no band's spins are split.", "The remaining notes are on the crystal's structure and ground state.", "Without spin–orbit coupling, the gap in r²SCAN+rVV10 of a compound of Pb, Bi or Po can be far wider than the real one, as it is in PbTe and Bi₂Te₃.", "With spin–orbit coupling a gap in r²SCAN+rVV10 is usually too narrow, so it needn't be nearer the real one than the gap without."], "values": {"r²SCAN_gap_without_the_coupling_eV": 1.87, "r²SCAN_gap_with_the_coupling_eV": 1.24, "valence_top_at": "Γ", "conduction_bottom_at": "Γ", "valence_spin_splitting_meV": 0, "valence_spin_splitting_coefficient_α_eV_Å": 0, "conduction_spin_splitting_meV": 0, "conduction_spin_splitting_coefficient_α_eV_Å": 0}, "structure": {"cell": {"a": 7.617, "b": 8.383, "c": 13.655, "beta": 123.76}, "sites": [["Rb", "4e", 0.2874, 0.0904, 0.7506], ["Pb", "2a", 0, 0, 0], ["Sn", "2d", 0.5, 0, 0.5], ["Br", "4e", 0.1463, 0.0236, 0.2527], ["Br", "4e", 0.2324, 0.6884, 0.0512], ["Br", "4e", 0.3754, 0.1932, 0.0518]], "relaxed_in": "r²SCAN+rVV10", "starting_structure": "a calculated one from the Alexandria database"}, "ground_state": {"method": "r²SCAN+rVV10", "program": "dft", "energy_above_hull_meV_per_atom": 25, "magnetic_order": "none"}, "notes_on_the_results": {"notes": ["Without the coupling, neither edge is a threefold level that lies clear of the other bands, so no split-off energy is given."]}, "run_times": {"this_property": ["r²SCAN single point (20 atoms, 18 k-points): 28 s on 4 vCPUs (Intel Xeon).", "r²SCAN single point (20 atoms, 60 k-points): 17 s on 16 vCPUs (Intel Xeon).", "r²SCAN single point with band energies, 3 runs (20 atoms, 18 k-points): from 8 s (bands at 17 k-points) to 16 s (bands at 55 k-points) on 16 vCPUs (Intel Xeon), summing to 33 s.", "r²SCAN+SOC single point with band energies (20 atoms, 18 k-points, with a search for the band edges over many further k-points): 32 s on 16 vCPUs (Intel Xeon).", "Together these used 24 vCPU-minutes."]}}